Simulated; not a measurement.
{"formula": "YPtZn2Ga", "space_group": "Imm2", "property": "electric field gradients and quadrupole couplings", "method": {"name": "r²SCAN", "program": "dft", "known_error": "These runs use's own PAW data, which differ from the ground state's."}, "notes": ["The gradients are for atoms at rest. Vzz is the tensor's principal value of largest size. A coupling is the size of eQVzz/h, for the isotope's tabulated quadrupole moment Q (Stone, IAEA, INDC(NDS)-0833, 2021). A site's number counts its element's sites in the structure's order.", "Spin–orbit coupling is left out, which can move the gradients at and beside Pt. In our tests it moved some heavy elements' by next to nothing, and Bi's in Bi₂Se₃ by over half.", "We haven't compared a gradient at Pt with measurement, so the known error doesn't cover it."], "caution": "Some of these results are doubtful; see the notes after them.", "values": {"sites": {"Y": {"Vzz_1e21_V_per_m2": 8.38, "asymmetry": 0.06}, "Pt": {"Vzz_1e21_V_per_m2": -16.8, "asymmetry": 0.48, "Vzz_axis": "along c (towards a neighbouring Zn)"}, "Zn1": {"Vzz_1e21_V_per_m2": -4.61, "asymmetry": 0.46, "isotope": "67Zn", "quadrupole_coupling_size_MHz": 13.6, "highest_NQR_line_MHz": 3.93}, "Zn2": {"Vzz_1e21_V_per_m2": 3.93, "asymmetry": 0.5, "isotope": "67Zn", "quadrupole_coupling_size_MHz": 11.6, "highest_NQR_line_MHz": 3.33}, "Ga": {"Vzz_1e21_V_per_m2": -3.81, "asymmetry": 0.05, "isotope": "69Ga", "quadrupole_coupling_size_MHz": 15.7, "highest_NQR_line_MHz": 7.87}}}, "structure": {"cell": {"a": 3.877, "b": 4.076, "c": 11.465}, "sites": [["Y", "2a", 0, 0, 0], ["Pt", "2a", 0, 0, 0.3968], ["Zn", "2a", 0, 0, 0.6141], ["Zn", "2b", 0, 0.5, 0.2555], ["Ga", "2b", 0, 0.5, 0.7502]], "relaxed_in": "r²SCAN", "starting_structure": "a calculated one from the Alexandria database"}, "ground_state": {"method": "r²SCAN", "program": "dft", "energy_above_hull_meV_per_atom": 77, "magnetic_order": "none"}, "notes_on_the_results": {"notes": ["By Löwdin's projections in the DFT code, Pt's d orbitals hold 9.14 electrons, and dxy + dx²−y² − (dxz + dyz)/2 − dz² is 0.00, with z along the axis of Vzz. These counts move charge from anions to cations, so they compare only between sites with like neighbours, and to about 0.03 electron. A positive imbalance makes Vzz more positive, but uneven p orbitals, which aren't counted, often outweigh it.", "The gradient at Pt is what is left of large parts that cancel.", "At Y, Zn1, Zn2 and Ga, a coarser mesh of k-points may change the gradient by up to a quarter, or by 0.04 × 10²¹ V/m² where it is small."]}, "run_times": {"this_property": ["r²SCAN single point with electric field gradients (5 atoms, 4,500 k-points): 48 s on 4 vCPUs (Intel Xeon).", "r²SCAN single point with electric field gradients on a coarser k-mesh as a check (5 atoms, 2,048 k-points): 29 s on 4 vCPUs (Intel Xeon).", "r²SCAN single point (5 atoms, 972 k-points): 20 s on 4 vCPUs (AMD EPYC).", "Together these used 6.5 vCPU-minutes."]}}